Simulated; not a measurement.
{"formula": "CuAl", "space_group": "P4/nmm", "property": "optical response and colour of a metal", "method": {"name": "r²SCAN", "program": "dft", "known_error": "In our tests on 21 metals, its reflectance near 633 nm missed the measured one by 4 percentage points in the median, but by 19 to 28 in copper, TiN and AuAl₂, and in an earlier test by 38 in VN."}, "notes": ["The spectrum is that of independent particles, without local fields or spin–orbit coupling. The free electrons' damping isn't calculated, but taken as 0.1 eV. The transitions between bands are smeared by 0.1 eV, and their lifetimes, which would smooth peaks and dips, are left out.", "A reflectance is a flat surface's at normal incidence, and the colour is that of its mirror reflection in daylight. They and ε are means over polarisations. The film is free-standing and has that mean ε, and the sunlight is AM1.5G. The sphere is far smaller than the wavelength, and a value for a range is a mean over photon energy.", "r²SCAN puts the filled d bands of Cu too high, so any transitions from them begin too low, in a true metal by some tenths of an eV.", "The lowest plasmon is taken as the first energy at which ε₁ rises through zero with an ε₂ under 2, or under 5 if that zero is sharp. The strongest peak of energy loss can lie far higher. Over 8 eV ε₁ often grazes zero, so the plasmon can be many eV wide, and another zero could have counted. Its energy hasn't been tested against measurement."], "caution": "The crystal's structure or ground state is in some doubt; see the notes after the results.", "structure": {"origin_choice": 2, "cell": {"a": 3.185, "c": 5.229}, "sites": [["Cu", "2c", 0.25, 0.25, 0.1314], ["Al", "2c", 0.25, 0.25, 0.6472]], "relaxed_in": "r²SCAN", "starting_structure": "a calculated one from the Alexandria database"}, "values": {"unscreened_plasma_energy_of_free_electrons_eV": 7.16, "least_unscreened_plasma_energy_over_polarisations_eV": 5.97, "polarisation_of_plasmon_and_onset": "across c", "lowest_plasmon_eV": 15.66, "interband_onset_eV": null, "reflectance_percent": {"450 nm": 71, "550 nm": 69, "633 nm": 69, "650 nm": 70}, "permittivity_at_633_nm": {"ε1": -14, "ε2": 27}, "interband_ε2": {"0.5 eV": 19, "0.75 eV": 24, "1 eV": 47, "1.25 eV": 57, "1.5 eV": 43, "2 eV": 26, "3 eV": 17, "5 eV": 6.6}, "plasmonic_quality_−ε1/ε2_at_633_nm": 0.51, "colour_CIELAB": {"L*": 87, "a*": 1, "b*": -2, "C*": 2}, "sunlight_absorbed_by_an_opaque_piece_percent": 29, "daylight_through_a_10_nm_film_percent": 15, "width_of_hyperbolic_range_eV": 0.0, "absorption_of_a_small_sphere_in_water_um2_per_um3": {"400 to 700 nm": 8.3, "700 to 1350 nm": 3.1}, "mean_interband_ε2_from_800_to_2500_nm": 39}, "ground_state": {"method": "r²SCAN", "program": "dft", "energy_above_hull_meV_per_atom": 93, "magnetic_order": "none"}, "notes_on_the_results": {"notes": ["The free electrons' plasma energy is 7.16 eV (7.7 across c and 6.0 along c). The plasmon is given for light polarised across c, where the crystal conducts best. With the transitions between bands, the lowest plasmon lies at 15.66 eV, where that polarisation's ε₁ rises through zero and ε₂, with the free electrons' part, is 0.68.", "Up to 8 eV, the mean ε₂ of the transitions between bands has a local peak of 57 at 1.2 eV. For light polarised across c, the ε₂ of the transitions between bands is already over 1 at 0.3 eV, the lowest energy that is looked at, so no onset is given. A clear window, in which it stays under 1 just above the plasmon, is looked for only where the plasmon lies under 5 eV.", "At 633 nm, by axis, ε is −26 + 27i across c and 12 + 25i along c. Depending on the polarisation, it reflects 78% across c and 53% along c, a contrast of 25 points.", "The absorption of a small sphere of it in water has no strong, clear peak between 0.5 and 5 eV, but rises to 82 μm² per μm³ by 5 eV. The sphere's plasmon needs ε₁ near −3.5 and a small ε₂.", "From 1.13 eV to 2.49 eV, ε₁ is negative for one polarisation and positive for another, and that is the widest of several such stretches. But to count as hyperbolic it has to be larger in size than ε₂ in both, and no such range is 0.05 eV wide. Within that stretch it comes nearest at 2.00 eV, where ε is −25 + 27i across c and 13 + 26i along c.", "The remaining notes are on the crystal's structure and ground state.", "The crystal lies 93 meV per atom above another structure of this formula, a measured one (COD 9017528) in space group C2/m."]}, "run_times": {"this_property": ["r²SCAN single point with independent-particle optics (4 atoms, 1,210 k-points, 605-point k-mesh for the optics, 42 bands, k·p interpolation between the k-points): 29 s on 4 vCPUs (AMD EPYC)."]}}